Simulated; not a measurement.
{"step": "CF3C(O)CC(CF)O* → CF2C(O)CC(CF)O* + F*", "face": "Cu(111)", "about": "Part of a network of reactions for the thermal atomic layer deposition of Cu on itself. The slab was cut from the crystal at rev-vdW-DF2's lattice (a = 3.608 Å), and is 6.2 Å thick, with its lowest 50% of atoms held. In rev-vdW-DF2's tests of this slab with Cl, CO and an adatom, a finer k-mesh than the energies' moved an energy of adsorption by up to 0.02 eV (1.4%), a wider cell (where the site was the same) by 0.03 eV (2.2%), and more held layers by 0.04 eV (3.0%), where the percentages are of those energies' mean size.", "method": "Plane-wave PAW DFT in our DFT code. rev-vdW-DF2 made the structures and vibrations, from starts that learned potentials proposed, and r²SCAN+rVV10, optB88-vdW and RPBE are single points on those structures. optB88-vdW is close kin to rev-vdW-DF2, so their agreement shows little, and RPBE has no dispersion, so it binds large fragments too weakly. A star marks what is adsorbed. Each fragment is alone in its cell on a clean face, where a film that grows is crowded and rough. Energies are electronic, with no zero-point energy unless they say so. The slab is Cu100, with its lowest 50 atoms held, in a cell of 1.41 nm² by 25 Å, with a dipole correction. Its k-mesh is 2×2 shifted for structures and 3×3 shifted for energies, which are extrapolated from a Gaussian smearing of 0.2 eV. Each energy had a search for lower electronic states. rev-vdW-DF2's also tested for a magnet, and the other methods have spin only where it found one. Wavenumbers are with the slab held still, so by the reduced mass the stretch of a bond to one of its atoms is too low, by up to about half where that atom is much the lighter. Reactants and products are each at their lowest found, and apart, from runs that aren't among those timed here. Atoms count as bonded within 1.22 times the sum of their covalent radii plus 0.1 Å, and hollows of different stacking aren't told apart.", "search": "The learned potential PET-MAD began 18 scans and 40 guesses with the bonds half made, and refined the lowest, which it also tried at 24 other places. Another learned potential climbed from 32 copies of the lowest tops. DFT tried 2 of the lowest paths, and a lower one may exist. Moves between sites and conformers are taken to be faster than the step. One calculator jumped between all these structures, which is the likely cause of any warning on its trajectory's energy.", "known_errors": ["Against 15 barriers of small molecules on Ru, Rh, Ir and NiAl, derived from measurements (three are those of functionals that match molecular beams, one of them RPBE), the mean absolute error was 0.41 eV (46% of the mean size) in rev-vdW-DF2, 0.50 (55%) in r²SCAN+rVV10, 0.35 (39%) in optB88-vdW and 0.16 (18%) in RPBE. On average rev-vdW-DF2 put the 7 from the gas 0.56 eV (77%) too low, the 5 splittings on the surface 0.29 eV (31%) too low and the 3 recombinations 0.28 eV (22%) too high. In rev-vdW-DF2, 29 differences between them of over 0.2 eV (0.87 on average) were 58% off, and 86% had the right sign. So rev-vdW-DF2 missed our pass mark (0.2 eV and 25%, with differences under 50% off and 85% right in sign). RPBE met it. Trends between faces are barely tested. No measured case had a halogen, a precursor or a large ligand, or was on Mo or a silicide.", "A random 162 steps were searched again on PET-MAD alone, about three times as hard and from another seed. In rev-vdW-DF2 its top was over 0.1 eV lower (about 14% of a typical barrier) in 24, and that much higher in 11. Only 10 of the lower ones were converged saddles that lead to the products, and those were at most 0.5 eV lower.", "As a test of the program alone, VASP made r²SCAN+rVV10 single points on the same structures for 1099 steps of smaller fragments without spin. Its barriers differed from our DFT code's by a mean 0.004 eV (0.6% of their mean size), and by at most 0.03."], "outcome": "The top is a saddle that was converged on DFT's forces, with a negative curvature along its mode. DFT relaxations from its two sides gave the structures before and after it. Those could stop at 0.05 eV/Å, so either may be a shelf and no true minimum.", "top_above_the_reactants_eV": {"rev-vdW-DF2": 0.79, "r²SCAN+rVV10": 0.79, "optB88-vdW": 0.75, "RPBE": 0.93, "range": "0.18 eV, 22% of their mean size (0.04 eV without RPBE)"}, "reaction_energy_eV": {"rev-vdW-DF2": 0.55, "r²SCAN+rVV10": 0.44, "optB88-vdW": 0.51, "RPBE": 0.67, "range": "0.23 eV, 42% of their mean size (0.11 eV without RPBE)", "signs": "agree"}, "rates": {"about": "By transition-state theory, at kT/h over the highest in free energy of the top and the two sides, with no tunnelling, diffusion or count of equivalent paths. Where two fragments meet, a constant is per site, and is to be multiplied by both coverages. The adsorbate's atoms vibrate harmonically on a rigid slab, with imaginary modes and those under 50 cm⁻¹ raised to that, which understates the entropy of what is loosely bound.", "°C": [200, 300, 400], "forward": {"rev-vdW-DF2_zero_point_change_to_the_top_eV": -0.05, "rev-vdW-DF2_prefactor_over_the_top_at_300_°C_per_s": "6.4e+12", "log10_rate_constant_per_s": {"rev-vdW-DF2": [4.9, 6.4, 7.4], "r²SCAN+rVV10": [5.0, 6.4, 7.4], "optB88-vdW": [5.4, 6.7, 7.7], "RPBE": [3.4, 5.1, 6.3], "range": [2.0, 1.6, 1.4], "range_without_RPBE": [0.5, 0.3, 0.3]}}, "backward": {"rev-vdW-DF2_zero_point_change_to_the_top_eV": 0.0, "rev-vdW-DF2_prefactor_over_the_top_at_300_°C_per_s": "2.9e+12", "log10_rate_constant_per_s": {"rev-vdW-DF2": [9.9, 10.4, 10.7], "r²SCAN+rVV10": [8.8, 9.5, 9.9], "optB88-vdW": [10.0, 10.5, 10.8], "RPBE": [9.6, 10.1, 10.5], "range": [1.2, 1.0, 0.9], "range_without_RPBE": [1.2, 1.0, 0.9]}}}, "in_rev-vdW-DF2": {"apart": {"CF3C(O)CC(CF)O*": "C to 2 Cu (×2); C to 1 Cu; O to 2 Cu", "F*": "F to 3 Cu", "CF2C(O)CC(CF)O*": "C to 2 Cu (×2); O to 2 Cu"}, "along_the_path": {"before": {"eV_against_the_top_on_the_structures_mesh": -0.77, "parting_C8–F9_Å": 1.36, "bonded": "C to 2 Cu (×2); C to 1 Cu; O to 2 Cu"}, "top": {"eV_against_the_top_on_the_structures_mesh": 0.0, "parting_C8–F9_Å": 2.06, "bonded": "C to 2 Cu (×2); O to 2 Cu; F to 1 Cu"}, "after": {"eV_against_the_top_on_the_structures_mesh": -0.24, "parting_C8–F9_Å": 2.81, "bonded": "C to 2 Cu (×2); O to 2 Cu; F to 2 Cu"}}, "at_the_top": {"bonds_to_the_slab_Å": {"C3–Cu(s)": [2.0, 2.01], "C5–Cu(s)": [1.99, 2.1], "O7–Cu(s)": [2.04, 2.07], "F9–Cu(s)": [1.94]}, "own_bonds_Å": {"O1–C2": 1.23, "C2–C3": 1.49, "C3–F4": 1.37, "C2–C5": 1.49, "C5–C6": 1.41, "C6–O7": 1.35, "C6–C8": 1.43, "C8–F10": 1.29, "C8–F11": 1.3}, "bader_charge_e": -1.71, "bader_charges_e": {"O1": -1.05, "C2": 0.97, "C3": 0.2, "F4": -0.63, "C5": -0.33, "C6": 0.64, "O7": -1.08, "C8": 1.45, "F9": -0.65, "F10": -0.61, "F11": -0.61}, "work_function_eV": {"clean": 5.04, "with_it": 5.64}, "d_band_centre_of_the_bonded_atoms_when_clean_eV": -2.45, "largest_move_of_a_slab_atom_Å": 0.18, "wavenumbers_cm-1": "212i 35 63 70 86 116 146 170 196 215 227 249 260 298 310 348 380 414 454 544 594 631 654 734 798 924 1007 1056 1132 1304 1351 1383 1590", "structure_Å": "O1 0.00 0.00 3.66; C2 0.13 -0.11 2.44; C3 0.88 0.90 1.62; F4 1.63 1.71 2.43; C5 -0.47 -1.20 1.63; C6 -0.72 -2.49 2.14; O7 -1.64 -3.32 1.59; C8 0.07 -3.11 3.15; F9 1.44 -4.08 1.96; F10 0.97 -2.49 3.84; F11 -0.33 -4.21 3.72; Cu(s) 0.12 1.96 0.10; Cu(s) 1.57 -0.12 0.05; Cu(s) 0.26 -2.25 -0.04; Cu(s) -1.27 -0.24 0.08; Cu(s) -1.16 -4.63 0.06; Cu(s) -2.55 -2.41 0.00; Cu(s) 1.44 -4.59 0.09"}}, "notes": ["Whatever has over nine atoms other than H is in a wider cell than the rest. Each energy is taken against its own cell's clean slab."], "run_times": ["a search for a fragment's poses with the learned potential PET-MAD (111 atoms): 1,102 s on 16 vCPUs (AMD EPYC).", "a search for a step's saddles with the learned potential PET-MAD (111 atoms): 1,497 s on 16 vCPUs (AMD EPYC).", "rev-vdW-DF2 search for a saddle and its ends in our DFT code, with the learned potential PET-MAD choosing the steps (111 atoms): 2,408 s on 16 vCPUs (Intel Xeon).", "rev-vdW-DF2 relaxation of a slab in our DFT code (100 atoms): 52 s on 16 vCPUs (AMD EPYC).", "rev-vdW-DF2 single point on a slab in our DFT code, with a search for lower electronic states, 3 runs (100 to 111 atoms): 39 to 2,283 s each on 16 vCPUs (AMD EPYC, Intel Xeon).", "r²SCAN+rVV10 single point on a slab in our DFT code, with a search for lower electronic states, 2 runs (100 to 111 atoms): 264 to 280 s each on 16 vCPUs (AMD EPYC).", "optB88-vdW single point on a slab in our DFT code, with a search for lower electronic states, 2 runs (100 to 111 atoms): 112 to 194 s each on 16 vCPUs (AMD EPYC, Intel Xeon).", "RPBE single point on a slab in our DFT code, with a search for lower electronic states, 2 runs (100 to 111 atoms): 118 to 168 s each on 16 vCPUs (Intel Xeon).", "searches for saddles and their ends with a learned potential, and not DFT (111 atoms): 18 s on one shared H100.", "rev-vdW-DF2 force constants of an adsorbate by finite differences in our DFT code, 2 runs (111 atoms): 843 to 3,269 s each on 16 vCPUs (AMD EPYC, Intel Xeon)."]}